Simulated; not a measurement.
{"formula": "IrAuZn2", "space_group": "P4/mmm", "property": "electric field gradients and quadrupole couplings", "method": {"name": "r²SCAN", "program": "dft", "known_error": "These runs use's own PAW data, which differ from the ground state's."}, "notes": ["The gradients are for atoms at rest. Vzz is the tensor's principal value of largest size. A coupling is the size of eQVzz/h, for the isotope's tabulated quadrupole moment Q (Stone, IAEA, INDC(NDS)-0833, 2021).", "Spin–orbit coupling is left out, which can move the gradients at and beside Ir and Au. In our tests it moved some heavy elements' by next to nothing, and Bi's in Bi₂Se₃ by over half."], "caution": "Some of these results are doubtful; see the notes after them.", "values": {"sites": {"Ir": {"Vzz_1e21_V_per_m2": null}, "Au": {"Vzz_1e21_V_per_m2": -20.2, "asymmetry": 0.0, "Vzz_axis": "along c (towards a neighbouring Ir)", "isotope": "197Au", "quadrupole_coupling_size_MHz": 268, "highest_NQR_line_MHz": 134}, "Zn": {"Vzz_1e21_V_per_m2": 1.75, "asymmetry": 0.0, "isotope": "67Zn", "quadrupole_coupling_size_MHz": 5.17, "highest_NQR_line_MHz": 1.55}}}, "structure": {"cell": {"a": 3.143, "c": 5.858}, "sites": [["Ir", "1a", 0, 0, 0], ["Au", "1b", 0, 0, 0.5], ["Zn", "2h", 0.5, 0.5, 0.2332]], "relaxed_in": "r²SCAN", "starting_structure": "a calculated one from the Alexandria database"}, "ground_state": {"method": "r²SCAN", "program": "dft", "energy_above_hull_meV_per_atom": 3, "magnetic_order": "none"}, "notes_on_the_results": {"notes": ["In 10²¹ V/m², Vzz comes out as +0.2 (asymmetry 0.00) at Ir. That isn't given as a value, since it changes much with the k-points.", "By Löwdin's projections in the DFT code, Au's d orbitals hold 9.76 electrons, and dxy + dx²−y² − (dxz + dyz)/2 − dz² is +0.04, with z along the axis of Vzz. These counts move charge from anions to cations, so they compare only between sites with like neighbours, and to about 0.03 electron. A positive imbalance makes Vzz more positive, but uneven p orbitals, which aren't counted, often outweigh it.", "The gradient at Au is less sure than the known error says. Those of linear gold(I) were 11 to 38% too small, and those of square-planar gold(III) up to 1.9 mm/s off, most of all where the measured one is near zero.", "At Zn, a coarser mesh of k-points may change the gradient by up to a quarter, or by 0.04 × 10²¹ V/m² where it is small.", "The remaining notes are on the crystal's structure and ground state.", "The crystal's relaxation began in space group Pmmm with 4 atoms in the primitive cell, and ended within 0.03 Å of the higher symmetry of space group P4/mmm."]}, "run_times": {"this_property": ["r²SCAN single point with electric field gradients (4 atoms, 16,848 k-points): 2.2 min on 4 vCPUs (Intel Xeon).", "r²SCAN single point with electric field gradients on a coarser k-mesh as a check (4 atoms, 6,480 k-points): 28 s on 4 vCPUs (Intel Xeon).", "r²SCAN single point (4 atoms, 3,600 k-points): 48 s on 4 vCPUs (Intel Xeon).", "Together these used 14 vCPU-minutes."]}}